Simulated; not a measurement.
{"formula": "TeSe2", "space_group": "R-3m", "property": "refractive index and optical absorption", "method": {"name": "r²SCAN with spin–orbit coupling, by independent particles, with the shift that would give HSE06's gap without the coupling, and without excitons, local fields or phonons", "program": "dft"}, "notes": ["Optical spectrum by independent particles, in the DFT code with r²SCAN and spin–orbit coupling, on the structure that r²SCAN+rVV10 relaxed, without excitons, local fields or phonons. Each transition is smeared by 0.1 eV, which limits how well an onset is placed.", "The remaining notes are on the crystal's structure and ground state.", "The ground state's two gaps alone don't show whether spin–orbit coupling has inverted the bands.", "With spin–orbit coupling a gap in r²SCAN+rVV10 is usually too narrow, unless the bands are inverted, so it needn't be nearer the real one than the gap without."], "caution": "Some of these results are doubtful; see the notes after them.", "values": {"refractive_index_at_589_nm": null, "onset_of_direct_absorption_at_1_per_μm_eV": null}, "structure": {"cell": {"a": 3.937, "c": 37.108}, "sites": [["Te", "3a", 0, 0, 0], ["Te", "3b", 0, 0, 0.5], ["Se", "6c", 0, 0, 0.1217], ["Se", "6c", 0, 0, 0.2884]], "relaxed_in": "r²SCAN+rVV10", "starting_structure": "a calculated one from the Alexandria database"}, "ground_state": {"method": "r²SCAN+rVV10", "program": "dft", "energy_above_hull_meV_per_atom": 14, "magnetic_order": "none"}, "notes_on_the_results": {"notes": ["Since the unshifted direct gap with the coupling is so narrow, none of the figures in these notes is given as a value.", "Every transition is moved up by 0.17 eV, which without the coupling would make the least direct gap 0.38 eV, as in HSE06. The coupling narrows r²SCAN's least direct gap by 0.14 eV, to 0.07 eV, which the shift makes 0.24 eV. It narrows r²SCAN's band gap by 0.14 eV, and the same change turns the 0.38 eV in HSE06 into 0.24 eV.", "Averaged over polarisations, absorption reaches 1 per μm (10⁴ cm⁻¹) at 0.24 eV, which is at the band gap of 0.24 eV, and 10 per μm at 1.06 eV. At 589 nm (2.10 eV) it is 54 per μm.", "All polarisations reach 1 per μm together, at 0.24 eV.", "Up to 7 eV, the mean ε₂ has a peak of 35 at 2.7 eV.", "With the ions held, the mean permittivity is 31.25 in the static limit, for a long-wave index of 5.59 and a birefringence of 0.326. At 589 nm the mean refractive index is 5.39 (5.27 across c and 5.82 along c), with a birefringence of 0.560. That photon's energy lies above the direct gap, so the index there is the real part of a complex one, and can change fast with the wavelength. The mean index doesn't rise from 656 nm to 486, where it is 5.78 and 5.07, so it has no Abbe number.", "Sunlight (AM1.5G) offers 69.0 mA/cm² above the band gap of 0.24 eV, of which a film 500 nm thick on a mirror, with no reflection at its front, absorbs 64.5. With only the radiative loss of a perfect absorber with that gap, the film's efficiency would be 2.3%.", "Without the coupling, by the same functional and shift, absorption would reach 1 per μm at 0.65 eV, which is 0.27 eV above its band gap of 0.38 eV; the spread between polarisations would be 0.53 eV; at 589 nm the absorption would be 52 per μm and the index 5.39; the film's efficiency would be 7.2%.", "Local fields would lower the index and the absorption most for light polarised perpendicular to its layers. The shift exceeds the unshifted direct gap with the coupling, so the strength of the absorption near the edge is uncertain. With the coupling the unshifted direct gap is under 0.15 eV. In this sum one k-point at so narrow a gap stands for its whole cell of the mesh, or is missed, so the absorption near the edge and the permittivity can be out several times over.", "The remaining notes are on the crystal's structure and ground state.", "The crystal's relaxation began in space group C2/m with 6 atoms in the primitive cell, and ended within 0.03 Å of the higher symmetry of space group R-3m.", "The crystal lies 14 meV per atom above another structure of this formula, one from the Materials Project in space group C2, whose strongest bonds, judged by their lengths, form chains.", "In r²SCAN+rVV10, a gap as narrow as this crystal's is often half the real one, or less."], "on_the_method": {"known_error": "Our tests don't cover a spectrum that fails its checks."}}, "run_times": {"this_property": ["r²SCAN single point, 2 runs (6 atoms): 6 s (72 k-points) and 10 s (240 k-points) on 4 vCPUs (AMD EPYC).", "r²SCAN single point with band energies (6 atoms, 128 k-points, bands at 219 k-points): 10 s on 16 vCPUs (AMD EPYC).", "r²SCAN single point with band energies, 2 runs (6 atoms, 128 k-points): 5 s (bands at 15 k-points) and 6 s (bands at 21 k-points) on 4 vCPUs (AMD EPYC).", "HSE06 single point with band energies, 3 runs (6 atoms, 98 k-points): from 15 s (bands at 3 k-points) to 26 s (bands at 5 k-points) on 16 vCPUs (AMD EPYC), summing to 64 s.", "r²SCAN+SOC single point with band energies (6 atoms, 98 k-points, with a search for the band edges over many further k-points): 6 s on 16 vCPUs (AMD EPYC).", "r²SCAN+SOC ground state and band symmetries (6 atoms, 8×8×8 k-mesh): 19 s on 16 vCPUs (AMD EPYC).", "r²SCAN+SOC single point with independent-particle optics (6 atoms, 363 k-points, 2,904-point k-mesh for the optics, 62 empty bands): 22 min on 16 vCPUs (AMD EPYC).", "r²SCAN single point with independent-particle optics (6 atoms, 363 k-points, 2,904-point k-mesh for the optics, 31 empty bands): 72 s on 16 vCPUs (AMD EPYC).", "r²SCAN single point with independent-particle optics (6 atoms, 200 k-points, 31 empty bands): 18 min on 4 vCPUs (AMD EPYC).", "Together these used 7.9 vCPU-hours."]}}